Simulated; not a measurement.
{"material": "amorphous Ca₀.₉Mg₀.₁O₁ on 4H-SiC", "family": "amorphous insulators on GaN and silicon carbide", "design": {"channel": "4H-SiC", "host": "Ca", "guest": "Mg", "share": 0.1, "nitrogen": 0}, "what": "one periodic stack of amorphous Ca₀.₉Mg₀.₁O₁ and 4H-SiC(0001), with two interfaces", "formula": "Ca48Mg5C120H24O65Si120", "method": "Quenched from the melt with the learned potential PET-MAD, and partly relaxed in r²SCAN with the channel's inner planes held. The barriers use this stack's line-up, HSE06 edges for the channel, and dielectric-dependent PBE0 edges for the vibrating glass. The channel is two mirrored halves, whose backs are capped with hydrogen and face each other across a gap.", "check_against_measurements": {"summary": "Barriers for holes were compared with 18 photoemission values from three groups, mostly of simple oxides on GaN. A change of insulator within one group's values was 0.63 eV off, against 1.03 eV for predicting no change, but among the metal oxides alone it was hardly better than predicting no change. Barriers for electrons failed the same check (1.6 eV off, no better than no change), and oxynitrides, the interface's own dipole and the other properties are unchecked.", "properties": {"barrier for holes": {"bar": "missed, with an error in a change of 0.63 eV, where 0.5 was allowed and predicting no change gives 1.03", "least_change_taken_as_resolved": "0.65 eV"}}, "failed": {"barrier for electrons": "an error in a change of 1.63 eV, against a bar of 0.50 and 1.60 for predicting no change"}}, "known_limit": "Against 12 measured cases on GaN and SiC, ten of this method's conduction edges were within about 0.8 eV, as often high as low. MgO's was about 3 eV too low, and that of an oxide of Al and Ti 1.5 eV too high. So a change in the barrier for electrons between insulators was no better than predicting none.", "caveats": ["By our own rule, a cell is partly crystallised if its cations' strongest Bragg peak is over half a perfect crystal's. Glassy ones have 0.15 to 0.4 of it, and some lie between.", "The hybrid's gaps of these glasses can miss those of real films by about 2 eV either way. Silica's is 9.9 eV against a measured 8.9 (Afanas'ev and Stesmans, 2000), and MgO's barriers on GaN are 2.3 eV for holes and 0.1 for electrons, against a measured 1.2 and 2.8 (Supardan and colleagues, 2019)."], "quench_ps": 13.8, "partly_crystallised": false, "strongest_bragg_peak_of_the_cations": 0.406, "barriers_ev": {"electrons": -0.226, "holes": 1.9}, "r2scan_gap_at_one_k_point_ev": 1.442, "largest_force_left_ev_angstrom": 0.099, "structure_from_learned_potential": {"lattice_angstrom": [[9.228, 5.328, 0.0], [-9.228, 5.328, 0.0], [0.0, 0.0, 59.577]], "sites_fractional": [["Si", 0.9899, 0.4948, 0.4603], ["Si", 0.1661, 0.8296, 0.4609], ["Si", 0.0008, 0.0007, 0.4612], ["Si", 0.1723, 0.3426, 0.4608], ["Si", 0.3306, 0.6678, 0.461], ["Si", 0.3316, 0.1673, 0.4562], ["Si", 0.5022, 0.4996, 0.4609], ["Si", 0.6613, 0.8322, 0.4593], ["Si", 0.5003, 0.0048, 0.4591], ["Si", 0.6646, 0.3342, 0.4604], ["Si", 0.8355, 0.6749, 0.4609], ["Si", 0.8373, 0.1674, 0.4599], ["C", 0.1621, 0.6627, 0.4498], ["C", 0.3309, 0.999, 0.4492], ["C", 0.1651, 0.1698, 0.4498], ["C", 0.338, 0.5048, 0.4497], ["C", 0.4961, 0.8351, 0.4491], ["C", 0.4992, 0.3335, 0.4489], ["C", 0.666, 0.6673, 0.4496], ["C", 0.8335, 0.9987, 0.4495], ["C", 0.6699, 0.17, 0.4493], ["C", 0.8287, 0.5032, 0.4495], ["C", 0.0034, 0.8367, 0.4498], ["C", 0.0015, 0.3341, 0.4495], ["Si", 0.1655, 0.6655, 0.4182], ["Si", 0.3325, 0.9992, 0.4173], ["Si", 0.1658, 0.1671, 0.4177], ["Si", 0.3343, 0.5014, 0.4181], ["Si", 0.499, 0.8332, 0.4177], ["Si", 0.5003, 0.3339, 0.4173], ["Si", 0.6664, 0.6665, 0.418], ["Si", 0.8334, 0.9996, 0.4179], ["Si", 0.6679, 0.1675, 0.4178], ["Si", 0.8326, 0.5009, 0.418], ["Si", 0.0003, 0.8335, 0.4181], ["Si", 0.0004, 0.3337, 0.4179], ["C", 0.1667, 0.5, 0.4072], ["C", 0.3333, 0.8333, 0.4072], ["C", 0.1667, 1.0, 0.4072], ["C", 0.3333, 0.3333, 0.4072], ["C", 0.5, 0.6667, 0.4072], ["C", 0.5, 0.1667, 0.4072], ["C", 0.6667, 0.5, 0.4072], ["C", 0.8333, 0.8333, 0.4072], ["C", 0.6667, 1.0, 0.4072], ["C", 0.8333, 0.3333, 0.4072], ["C", 0.0, 0.6667, 0.4072], ["C", 0.0, 0.1667, 0.4072], ["Si", 0.1667, 0.5, 0.3755], ["Si", 0.3333, 0.8333, 0.3755], ["Si", 0.1667, 1.0, 0.3755], ["Si", 0.3333, 0.3333, 0.3755], ["Si", 0.5, 0.6667, 0.3755], ["Si", 0.5, 0.1667, 0.3755], ["Si", 0.6667, 0.5, 0.3755], ["Si", 0.8333, 0.8333, 0.3755], ["Si", 0.6667, 1.0, 0.3755], ["Si", 0.8333, 0.3333, 0.3755], ["Si", 0.0, 0.6667, 0.3755], ["Si", 0.0, 0.1667, 0.3755], ["C", 0.1667, 0.6667, 0.3649], ["C", 0.3333, 0.0, 0.3649], ["C", 0.1667, 0.1667, 0.3649], ["C", 0.3333, 0.5, 0.3649], ["C", 0.5, 0.8333, 0.3649], ["C", 0.5, 0.3333, 0.3649], ["C", 0.6667, 0.6667, 0.3649], ["C", 0.8333, 0.0, 0.3649], ["C", 0.6667, 0.1667, 0.3649], ["C", 0.8333, 0.5, 0.3649], ["C", 0.0, 0.8333, 0.3649], ["C", 0.0, 0.3333, 0.3649], ["Si", 0.1667, 0.6667, 0.3332], ["Si", 0.3333, 0.0, 0.3332], ["Si", 0.1667, 0.1667, 0.3332], ["Si", 0.3333, 0.5, 0.3332], ["Si", 0.5, 0.8333, 0.3332], ["Si", 0.5, 0.3333, 0.3332], ["Si", 0.6667, 0.6667, 0.3332], ["Si", 0.8333, 0.0, 0.3332], ["Si", 0.6667, 0.1667, 0.3332], ["Si", 0.8333, 0.5, 0.3332], ["Si", 0.0, 0.8333, 0.3332], ["Si", 0.0, 0.3333, 0.3332], ["C", 1.0, 0.5, 0.3227], ["C", 0.1667, 0.8333, 0.3227], ["C", 0.0, 0.0, 0.3227], ["C", 0.1667, 0.3333, 0.3227], ["C", 0.3333, 0.6667, 0.3227], ["C", 0.3333, 0.1667, 0.3227], ["C", 0.5, 0.5, 0.3227], ["C", 0.6667, 0.8333, 0.3227], ["C", 0.5, 1.0, 0.3227], ["C", 0.6667, 0.3333, 0.3227], ["C", 0.8333, 0.6667, 0.3227], ["C", 0.8333, 0.1667, 0.3227], ["Si", 1.0, 0.5, 0.2909], ["Si", 0.1667, 0.8333, 0.2909], ["Si", 0.0, 0.0, 0.2909], ["Si", 0.1667, 0.3333, 0.2909], ["Si", 0.3333, 0.6667, 0.2909], ["Si", 0.3333, 0.1667, 0.2909], ["Si", 0.5, 0.5, 0.2909], ["Si", 0.6667, 0.8333, 0.2909], ["Si", 0.5, 1.0, 0.2909], ["Si", 0.6667, 0.3333, 0.2909], ["Si", 0.8333, 0.6667, 0.2909], ["Si", 0.8333, 0.1667, 0.2909], ["C", 0.1667, 0.6667, 0.2803], ["C", 0.3333, 0.0, 0.2803], ["C", 0.1667, 0.1667, 0.2803], ["C", 0.3333, 0.5, 0.2803], ["C", 0.5, 0.8333, 0.2803], ["C", 0.5, 0.3333, 0.2803], ["C", 0.6667, 0.6667, 0.2803], ["C", 0.8333, 0.0, 0.2803], ["C", 0.6667, 0.1667, 0.2803], ["C", 0.8333, 0.5, 0.2803], ["C", 0.0, 0.8333, 0.2803], ["C", 0.0, 0.3333, 0.2803], ["H", 0.1667, 0.6667, 0.2624], ["H", 0.3333, 0.0, 0.2624], ["H", 0.1667, 0.1667, 0.2624], ["H", 0.3333, 0.5, 0.2624], ["H", 0.5, 0.8333, 0.2624], ["H", 0.5, 0.3333, 0.2624], ["H", 0.6667, 0.6667, 0.2624], ["H", 0.8333, 0.0, 0.2624], ["H", 0.6667, 0.1667, 0.2624], ["H", 0.8333, 0.5, 0.2624], ["H", 0.0, 0.8333, 0.2624], ["H", 0.0, 0.3333, 0.2624], ["Si", 0.0039, 0.5003, 0.9983], ["Si", 0.1642, 0.834, 0.9989], ["Si", 0.9966, 0.9978, 0.0007], ["Si", 0.1664, 0.3325, 0.0066], ["Si", 0.3325, 0.6686, 0.9992], ["Si", 0.3352, 0.1666, 0.9987], ["Si", 0.4977, 0.4982, 0.9985], ["Si", 0.6677, 0.8373, 0.9985], ["Si", 0.5007, 0.0015, 0.9995], ["Si", 0.6701, 0.3327, 0.9986], ["Si", 0.8274, 0.6661, 0.9982], ["Si", 0.8356, 0.1659, 0.0001], ["C", 0.1665, 0.6683, 0.01], ["C", 0.332, 0.0, 0.01], ["C", 0.1683, 0.1658, 0.0107], ["C", 0.3334, 0.5009, 0.0104], ["C", 0.4999, 0.8339, 0.01], ["C", 0.5011, 0.3333, 0.0094], ["C", 0.6624, 0.6662, 0.0096], ["C", 0.8328, 0.9999, 0.011], ["C", 0.6686, 0.167, 0.0105], ["C", 0.8354, 0.5011, 0.0092], ["C", 0.9971, 0.8309, 0.0102], ["C", 0.0003, 0.334, 0.0109], ["Si", 0.1664, 0.6677, 0.0417], ["Si", 0.3333, 0.9999, 0.0418], ["Si", 0.1672, 0.1657, 0.0429], ["Si", 0.3346, 0.5013, 0.0427], ["Si", 0.5002, 0.8338, 0.0418], ["Si", 0.501, 0.3334, 0.0416], ["Si", 0.6662, 0.6666, 0.0415], ["Si", 0.8322, 0.9991, 0.0423], ["Si", 0.6666, 0.1665, 0.042], ["Si", 0.8338, 0.5007, 0.0413], ["Si", 0.9989, 0.8318, 0.0419], ["Si", 0.9991, 0.3337, 0.0429], ["C", 0.1667, 0.5, 0.0527], ["C", 0.3333, 0.8333, 0.0527], ["C", 0.1667, 1.0, 0.0527], ["C", 0.3333, 0.3333, 0.0527], ["C", 0.5, 0.6667, 0.0527], ["C", 0.5, 0.1667, 0.0527], ["C", 0.6667, 0.5, 0.0527], ["C", 0.8333, 0.8333, 0.0527], ["C", 0.6667, 1.0, 0.0527], ["C", 0.8333, 0.3333, 0.0527], ["C", 0.0, 0.6667, 0.0527], ["C", 0.0, 0.1667, 0.0527], ["Si", 0.1667, 0.5, 0.0845], ["Si", 0.3333, 0.8333, 0.0845], ["Si", 0.1667, 1.0, 0.0845], ["Si", 0.3333, 0.3333, 0.0845], ["Si", 0.5, 0.6667, 0.0845], ["Si", 0.5, 0.1667, 0.0845], ["Si", 0.6667, 0.5, 0.0845], ["Si", 0.8333, 0.8333, 0.0845], ["Si", 0.6667, 1.0, 0.0845], ["Si", 0.8333, 0.3333, 0.0845], ["Si", 0.0, 0.6667, 0.0845], ["Si", 0.0, 0.1667, 0.0845], ["C", 0.1667, 0.6667, 0.0951], ["C", 0.3333, 0.0, 0.0951], ["C", 0.1667, 0.1667, 0.0951], ["C", 0.3333, 0.5, 0.0951], ["C", 0.5, 0.8333, 0.0951], ["C", 0.5, 0.3333, 0.0951], ["C", 0.6667, 0.6667, 0.0951], ["C", 0.8333, 0.0, 0.0951], ["C", 0.6667, 0.1667, 0.0951], ["C", 0.8333, 0.5, 0.0951], ["C", 0.0, 0.8333, 0.0951], ["C", 0.0, 0.3333, 0.0951], ["Si", 0.1667, 0.6667, 0.1268], ["Si", 0.3333, 0.0, 0.1268], ["Si", 0.1667, 0.1667, 0.1268], ["Si", 0.3333, 0.5, 0.1268], ["Si", 0.5, 0.8333, 0.1268], ["Si", 0.5, 0.3333, 0.1268], ["Si", 0.6667, 0.6667, 0.1268], ["Si", 0.8333, 0.0, 0.1268], ["Si", 0.6667, 0.1667, 0.1268], ["Si", 0.8333, 0.5, 0.1268], ["Si", 0.0, 0.8333, 0.1268], ["Si", 0.0, 0.3333, 0.1268], ["C", 1.0, 0.5, 0.1373], ["C", 0.1667, 0.8333, 0.1373], ["C", 0.0, 0.0, 0.1373], ["C", 0.1667, 0.3333, 0.1373], ["C", 0.3333, 0.6667, 0.1373], ["C", 0.3333, 0.1667, 0.1373], ["C", 0.5, 0.5, 0.1373], ["C", 0.6667, 0.8333, 0.1373], ["C", 0.5, 1.0, 0.1373], ["C", 0.6667, 0.3333, 0.1373], ["C", 0.8333, 0.6667, 0.1373], ["C", 0.8333, 0.1667, 0.1373], ["Si", 1.0, 0.5, 0.169], ["Si", 0.1667, 0.8333, 0.169], ["Si", 0.0, 0.0, 0.169], ["Si", 0.1667, 0.3333, 0.169], ["Si", 0.3333, 0.6667, 0.169], ["Si", 0.3333, 0.1667, 0.169], ["Si", 0.5, 0.5, 0.169], ["Si", 0.6667, 0.8333, 0.169], ["Si", 0.5, 1.0, 0.169], ["Si", 0.6667, 0.3333, 0.169], ["Si", 0.8333, 0.6667, 0.169], ["Si", 0.8333, 0.1667, 0.169], ["C", 0.1667, 0.6667, 0.1796], ["C", 0.3333, 0.0, 0.1796], ["C", 0.1667, 0.1667, 0.1796], ["C", 0.3333, 0.5, 0.1796], ["C", 0.5, 0.8333, 0.1796], ["C", 0.5, 0.3333, 0.1796], ["C", 0.6667, 0.6667, 0.1796], ["C", 0.8333, 0.0, 0.1796], ["C", 0.6667, 0.1667, 0.1796], ["C", 0.8333, 0.5, 0.1796], ["C", 0.0, 0.8333, 0.1796], ["C", 0.0, 0.3333, 0.1796], ["H", 0.1667, 0.6667, 0.1976], ["H", 0.3333, 0.0, 0.1976], ["H", 0.1667, 0.1667, 0.1976], ["H", 0.3333, 0.5, 0.1976], ["H", 0.5, 0.8333, 0.1976], ["H", 0.5, 0.3333, 0.1976], ["H", 0.6667, 0.6667, 0.1976], ["H", 0.8333, 0.0, 0.1976], ["H", 0.6667, 0.1667, 0.1976], ["H", 0.8333, 0.5, 0.1976], ["H", 0.0, 0.8333, 0.1976], ["H", 0.0, 0.3333, 0.1976], ["O", 0.0756, 0.8761, 0.5791], ["Ca", 0.7862, 0.2885, 0.5119], ["Ca", 0.5247, 0.1097, 0.5546], ["Ca", 0.1756, 0.1445, 0.7085], ["O", 0.5203, 0.1076, 0.6205], ["O", 0.1718, 0.4075, 0.6266], ["O", 0.2084, 0.8088, 0.6268], ["Ca", 0.7878, 0.8394, 0.5124], ["O", 0.6342, 0.653, 0.5353], ["O", 0.7402, 0.7423, 0.9133], ["Ca", 0.1845, 0.4405, 0.5593], ["Ca", 0.5577, 0.1603, 0.891], ["Ca", 0.623, 0.3114, 0.6004], ["O", 0.3237, 0.1615, 0.9713], ["O", 0.4391, 0.9172, 0.8921], ["O", 0.1972, 0.2054, 0.7453], ["Mg", 0.7284, 0.8566, 0.6282], ["O", 0.188, 0.3578, 0.4876], ["O", 0.6472, 0.834, 0.4865], ["Ca", 0.0725, 0.8796, 0.5142], ["O", 0.6805, 0.8531, 0.9713], ["O", 0.6281, 0.3318, 0.5347], ["O", 0.5483, 0.3314, 0.865], ["O", 0.8386, 0.0702, 0.6214], ["O", 0.8143, 0.6658, 0.9709], ["Ca", 0.6302, 0.6741, 0.9486], ["O", 0.2994, 0.6642, 0.5368], ["O", 0.9685, 0.9934, 0.536], ["O", 0.3002, 0.3226, 0.5331], ["O", 0.331, 0.662, 0.9723], ["O", 0.8374, 0.1577, 0.4875], ["Ca", 0.1182, 0.256, 0.6613], ["Ca", 0.1986, 0.2613, 0.9064], ["O", 0.4793, 0.4905, 0.9712], ["O", 0.1001, 0.744, 0.9211], ["Ca", 0.3319, 0.2686, 0.8443], ["Mg", 0.2049, 0.2591, 0.7768], ["O", 0.4158, 0.7118, 0.9272], ["Ca", 0.8675, 0.4497, 0.5602], ["O", 0.075, 0.5521, 0.584], ["O", 0.1779, 0.2397, 0.8696], ["O", 0.1486, 0.0753, 0.6734], ["Mg", 0.6588, 0.0029, 0.4989], ["Ca", 0.2927, 0.636, 0.6105], ["O", 0.1799, 0.8268, 0.4879], ["Ca", 0.5149, 0.7599, 0.5609], ["Ca", 0.2812, 0.3195, 0.6039], ["Ca", 0.8712, 0.0297, 0.9488], ["O", 0.748, 0.2259, 0.5796], ["O", 0.1152, 0.3011, 0.6987], ["Ca", 0.1894, 0.7654, 0.5612], ["O", 0.0794, 0.0499, 0.9278], ["O", 0.793, 0.2517, 0.8799], ["O", 0.0754, 0.2212, 0.579], ["O", 0.408, 0.413, 0.9232], ["O", 0.6468, 0.0229, 0.5303], ["O", 0.0169, 0.4924, 0.9714], ["Ca", 0.4261, 0.2347, 0.5102], ["Ca", 0.1085, 0.3879, 0.8098], ["Ca", 0.7675, 0.3612, 0.8514], ["O", 0.3892, 0.5371, 0.5804], ["Ca", 0.2521, 0.6972, 0.9017], ["Ca", 0.1086, 0.3443, 0.7366], ["O", 0.3016, 0.0125, 0.5314], ["Ca", 0.9768, 0.6879, 0.6056], ["Ca", 0.5198, 0.4457, 0.5597], ["O", 0.8442, 0.7017, 0.4879], ["O", 0.6478, 0.3283, 0.4875], ["Ca", 0.2836, 0.5003, 0.9442], ["O", 0.9548, 0.469, 0.4868], ["O", 0.8478, 0.1746, 0.9731], ["Ca", 0.1002, 0.5701, 0.5137], ["Ca", 0.026, 0.3249, 0.8694], ["O", 0.5253, 0.809, 0.6266], ["Ca", 0.6052, 0.8853, 0.9083], ["Ca", 0.9673, 0.2987, 0.6058], ["Ca", 0.5025, 0.324, 0.9486], ["O", 0.0058, 0.0071, 0.974], ["O", 0.504, 0.0087, 0.9722], ["Ca", 0.1934, 0.1133, 0.5565], ["O", 0.7446, 0.8979, 0.5768], ["O", 0.1845, 0.1028, 0.6193], ["Ca", 0.7198, 0.5299, 0.512], ["O", 0.8806, 0.8066, 0.6254], ["O", 0.757, 0.539, 0.5822], ["Ca", 0.8578, 0.3224, 0.9151], ["O", 0.1059, 0.4176, 0.9076], ["Mg", 0.6796, 0.1553, 0.9579], ["O", 0.5027, 0.0163, 0.4863], ["O", 0.7245, 0.0942, 0.929], ["Ca", 0.6303, 0.0043, 0.6003], ["O", 0.417, 0.228, 0.5793], ["O", 0.9804, 0.3454, 0.5342], ["Ca", 0.3898, 0.541, 0.512], ["Ca", 0.9734, 0.6353, 0.952], ["Ca", 0.9744, 0.0027, 0.6003], ["Ca", 0.5928, 0.4869, 0.8992], ["Ca", 0.0944, 0.9306, 0.6452], ["O", 0.6705, 0.3211, 0.9713], ["Ca", 0.8503, 0.1048, 0.5564], ["O", 0.5119, 0.4861, 0.488], ["O", 0.326, 0.67, 0.4883], ["Ca", 0.8416, 0.7615, 0.562], ["Ca", 0.3492, 0.8363, 0.9503], ["Ca", 0.3673, 0.8631, 0.5123], ["Mg", 0.1539, 0.0117, 0.9561], ["Ca", 0.9821, 0.8505, 0.9082], ["O", 0.1607, 0.8398, 0.9709], ["O", 0.0082, 0.0078, 0.4885], ["O", 0.9783, 0.4033, 0.8379], ["O", 0.6543, 0.3472, 0.918], ["Ca", 0.4297, 0.925, 0.6432], ["O", 0.2465, 0.2812, 0.8096], ["O", 0.9694, 0.6587, 0.5344], ["Ca", 0.3049, 0.0077, 0.6012], ["O", 0.1043, 0.3689, 0.7734], ["O", 0.4177, 0.8987, 0.5763], ["Ca", 0.0536, 0.2018, 0.5124]]}, "structure_after_r2scan": {"lattice_angstrom": [[9.228, 5.328, 0.0], [-9.228, 5.328, 0.0], [0.0, 0.0, 59.577]], "sites_fractional": [["Si", 0.9915, 0.4952, 0.4606], ["Si", 0.1674, 0.8287, 0.4609], ["Si", 0.0009, 0.9978, 0.4614], ["Si", 0.172, 0.3417, 0.4611], ["Si", 0.3312, 0.6656, 0.4612], ["Si", 0.3317, 0.1668, 0.4532], ["Si", 0.5031, 0.5, 0.4608], ["Si", 0.6625, 0.8313, 0.4596], ["Si", 0.5015, 0.0043, 0.4598], ["Si", 0.6658, 0.3321, 0.4605], ["Si", 0.8362, 0.6736, 0.4615], ["Si", 0.8386, 0.1664, 0.4601], ["C", 0.1635, 0.6623, 0.45], ["C", 0.3325, 0.9993, 0.4495], ["C", 0.165, 0.1687, 0.4501], ["C", 0.3378, 0.5029, 0.4499], ["C", 0.4966, 0.8345, 0.4496], ["C", 0.5001, 0.3328, 0.4491], ["C", 0.6673, 0.6671, 0.4498], ["C", 0.8344, 0.9978, 0.4498], ["C", 0.6703, 0.1682, 0.4496], ["C", 0.8293, 0.5022, 0.45], ["C", 0.0039, 0.8348, 0.4501], ["C", 0.0021, 0.3337, 0.4497], ["Si", 0.1653, 0.665, 0.4183], ["Si", 0.333, 0.9988, 0.4171], ["Si", 0.1654, 0.167, 0.4174], ["Si", 0.3342, 0.5013, 0.4182], ["Si", 0.4993, 0.8332, 0.418], ["Si", 0.5009, 0.3341, 0.417], ["Si", 0.6667, 0.6668, 0.4181], ["Si", 0.8335, 0.9991, 0.4181], ["Si", 0.6683, 0.1671, 0.4179], ["Si", 0.8327, 0.5007, 0.4183], ["Si", 1.0, 0.8327, 0.4183], ["Si", 0.0006, 0.3339, 0.4181], ["C", 0.1667, 0.5, 0.4072], ["C", 0.3333, 0.8333, 0.4072], ["C", 0.1667, 1.0, 0.4072], ["C", 0.3333, 0.3333, 0.4072], ["C", 0.5, 0.6667, 0.4072], ["C", 0.5, 0.1667, 0.4072], ["C", 0.6667, 0.5, 0.4072], ["C", 0.8333, 0.8333, 0.4072], ["C", 0.6667, 1.0, 0.4072], ["C", 0.8333, 0.3333, 0.4072], ["C", 0.0, 0.6667, 0.4072], ["C", 0.0, 0.1667, 0.4072], ["Si", 0.1667, 0.5, 0.3755], ["Si", 0.3333, 0.8333, 0.3755], ["Si", 0.1667, 1.0, 0.3755], ["Si", 0.3333, 0.3333, 0.3755], ["Si", 0.5, 0.6667, 0.3755], ["Si", 0.5, 0.1667, 0.3755], ["Si", 0.6667, 0.5, 0.3755], ["Si", 0.8333, 0.8333, 0.3755], ["Si", 0.6667, 1.0, 0.3755], ["Si", 0.8333, 0.3333, 0.3755], ["Si", 0.0, 0.6667, 0.3755], ["Si", 0.0, 0.1667, 0.3755], ["C", 0.1667, 0.6667, 0.3649], ["C", 0.3333, 0.0, 0.3649], ["C", 0.1667, 0.1667, 0.3649], ["C", 0.3333, 0.5, 0.3649], ["C", 0.5, 0.8333, 0.3649], ["C", 0.5, 0.3333, 0.3649], ["C", 0.6667, 0.6667, 0.3649], ["C", 0.8333, 0.0, 0.3649], ["C", 0.6667, 0.1667, 0.3649], ["C", 0.8333, 0.5, 0.3649], ["C", 0.0, 0.8333, 0.3649], ["C", 0.0, 0.3333, 0.3649], ["Si", 0.1667, 0.6667, 0.3332], ["Si", 0.3333, 0.0, 0.3332], ["Si", 0.1667, 0.1667, 0.3332], ["Si", 0.3333, 0.5, 0.3332], ["Si", 0.5, 0.8333, 0.3332], ["Si", 0.5, 0.3333, 0.3332], ["Si", 0.6667, 0.6667, 0.3332], ["Si", 0.8333, 0.0, 0.3332], ["Si", 0.6667, 0.1667, 0.3332], ["Si", 0.8333, 0.5, 0.3332], ["Si", 0.0, 0.8333, 0.3332], ["Si", 0.0, 0.3333, 0.3332], ["C", 1.0, 0.5, 0.3227], ["C", 0.1667, 0.8333, 0.3227], ["C", 0.0, 0.0, 0.3227], ["C", 0.1667, 0.3333, 0.3227], ["C", 0.3333, 0.6667, 0.3227], ["C", 0.3333, 0.1667, 0.3227], ["C", 0.5, 0.5, 0.3227], ["C", 0.6667, 0.8333, 0.3227], ["C", 0.5, 1.0, 0.3227], ["C", 0.6667, 0.3333, 0.3227], ["C", 0.8333, 0.6667, 0.3227], ["C", 0.8333, 0.1667, 0.3227], ["Si", 1.0, 0.5, 0.2909], ["Si", 0.1667, 0.8333, 0.2909], ["Si", 0.0, 0.0, 0.2909], ["Si", 0.1667, 0.3333, 0.2909], ["Si", 0.3333, 0.6667, 0.2909], ["Si", 0.3333, 0.1667, 0.2909], ["Si", 0.5, 0.5, 0.2909], ["Si", 0.6667, 0.8333, 0.2909], ["Si", 0.5, 1.0, 0.2909], ["Si", 0.6667, 0.3333, 0.2909], ["Si", 0.8333, 0.6667, 0.2909], ["Si", 0.8333, 0.1667, 0.2909], ["C", 0.1667, 0.6667, 0.2803], ["C", 0.3333, 0.0, 0.2803], ["C", 0.1667, 0.1667, 0.2803], ["C", 0.3333, 0.5, 0.2803], ["C", 0.5, 0.8333, 0.2803], ["C", 0.5, 0.3333, 0.2803], ["C", 0.6667, 0.6667, 0.2803], ["C", 0.8333, 0.0, 0.2803], ["C", 0.6667, 0.1667, 0.2803], ["C", 0.8333, 0.5, 0.2803], ["C", 0.0, 0.8333, 0.2803], ["C", 0.0, 0.3333, 0.2803], ["H", 0.1667, 0.6667, 0.2624], ["H", 0.3333, 0.0, 0.2624], ["H", 0.1667, 0.1667, 0.2624], ["H", 0.3333, 0.5, 0.2624], ["H", 0.5, 0.8333, 0.2624], ["H", 0.5, 0.3333, 0.2624], ["H", 0.6667, 0.6667, 0.2624], ["H", 0.8333, 0.0, 0.2624], ["H", 0.6667, 0.1667, 0.2624], ["H", 0.8333, 0.5, 0.2624], ["H", 0.0, 0.8333, 0.2624], ["H", 0.0, 0.3333, 0.2624], ["Si", 0.0042, 0.499, 0.9988], ["Si", 0.1637, 0.833, 0.9992], ["Si", 0.9961, 0.9978, 0.0009], ["Si", 0.1653, 0.3318, 0.0066], ["Si", 0.3323, 0.6683, 0.9998], ["Si", 0.3338, 0.1656, 0.9989], ["Si", 0.4971, 0.4973, 0.9987], ["Si", 0.6671, 0.8366, 0.9987], ["Si", 0.4998, 0.0009, 0.9996], ["Si", 0.6697, 0.3324, 0.9986], ["Si", 0.8285, 0.6657, 0.9986], ["Si", 0.8347, 0.1649, 0.0003], ["C", 0.1661, 0.6677, 0.0102], ["C", 0.3316, 0.9994, 0.01], ["C", 0.1675, 0.1654, 0.0108], ["C", 0.3331, 0.5001, 0.0105], ["C", 0.5, 0.8341, 0.0101], ["C", 0.5007, 0.3327, 0.0094], ["C", 0.6626, 0.6657, 0.0096], ["C", 0.8322, 0.9992, 0.0111], ["C", 0.6675, 0.1665, 0.0104], ["C", 0.8351, 0.5003, 0.0093], ["C", 0.9972, 0.831, 0.0103], ["C", 0.9992, 0.3325, 0.0112], ["Si", 0.1663, 0.6677, 0.0418], ["Si", 0.3332, 0.9997, 0.0418], ["Si", 0.167, 0.1658, 0.0429], ["Si", 0.3341, 0.5008, 0.0428], ["Si", 0.5002, 0.834, 0.0418], ["Si", 0.5008, 0.3331, 0.0415], ["Si", 0.6661, 0.6664, 0.0416], ["Si", 0.832, 0.9989, 0.0423], ["Si", 0.6664, 0.1663, 0.0419], ["Si", 0.8338, 0.5005, 0.0414], ["Si", 0.9989, 0.8318, 0.0419], ["Si", 0.999, 0.3333, 0.043], ["C", 0.1667, 0.5, 0.0527], ["C", 0.3333, 0.8333, 0.0527], ["C", 0.1667, 1.0, 0.0527], ["C", 0.3333, 0.3333, 0.0527], ["C", 0.5, 0.6667, 0.0527], ["C", 0.5, 0.1667, 0.0527], ["C", 0.6667, 0.5, 0.0527], ["C", 0.8333, 0.8333, 0.0527], ["C", 0.6667, 1.0, 0.0527], ["C", 0.8333, 0.3333, 0.0527], ["C", 0.0, 0.6667, 0.0527], ["C", 0.0, 0.1667, 0.0527], ["Si", 0.1667, 0.5, 0.0845], ["Si", 0.3333, 0.8333, 0.0845], ["Si", 0.1667, 1.0, 0.0845], ["Si", 0.3333, 0.3333, 0.0845], ["Si", 0.5, 0.6667, 0.0845], ["Si", 0.5, 0.1667, 0.0845], ["Si", 0.6667, 0.5, 0.0845], ["Si", 0.8333, 0.8333, 0.0845], ["Si", 0.6667, 1.0, 0.0845], ["Si", 0.8333, 0.3333, 0.0845], ["Si", 0.0, 0.6667, 0.0845], ["Si", 0.0, 0.1667, 0.0845], ["C", 0.1667, 0.6667, 0.0951], ["C", 0.3333, 0.0, 0.0951], ["C", 0.1667, 0.1667, 0.0951], ["C", 0.3333, 0.5, 0.0951], ["C", 0.5, 0.8333, 0.0951], ["C", 0.5, 0.3333, 0.0951], ["C", 0.6667, 0.6667, 0.0951], ["C", 0.8333, 0.0, 0.0951], ["C", 0.6667, 0.1667, 0.0951], ["C", 0.8333, 0.5, 0.0951], ["C", 0.0, 0.8333, 0.0951], ["C", 0.0, 0.3333, 0.0951], ["Si", 0.1667, 0.6667, 0.1268], ["Si", 0.3333, 0.0, 0.1268], ["Si", 0.1667, 0.1667, 0.1268], ["Si", 0.3333, 0.5, 0.1268], ["Si", 0.5, 0.8333, 0.1268], ["Si", 0.5, 0.3333, 0.1268], ["Si", 0.6667, 0.6667, 0.1268], ["Si", 0.8333, 0.0, 0.1268], ["Si", 0.6667, 0.1667, 0.1268], ["Si", 0.8333, 0.5, 0.1268], ["Si", 0.0, 0.8333, 0.1268], ["Si", 0.0, 0.3333, 0.1268], ["C", 1.0, 0.5, 0.1373], ["C", 0.1667, 0.8333, 0.1373], ["C", 0.0, 0.0, 0.1373], ["C", 0.1667, 0.3333, 0.1373], ["C", 0.3333, 0.6667, 0.1373], ["C", 0.3333, 0.1667, 0.1373], ["C", 0.5, 0.5, 0.1373], ["C", 0.6667, 0.8333, 0.1373], ["C", 0.5, 1.0, 0.1373], ["C", 0.6667, 0.3333, 0.1373], ["C", 0.8333, 0.6667, 0.1373], ["C", 0.8333, 0.1667, 0.1373], ["Si", 1.0, 0.5, 0.169], ["Si", 0.1667, 0.8333, 0.169], ["Si", 0.0, 0.0, 0.169], ["Si", 0.1667, 0.3333, 0.169], ["Si", 0.3333, 0.6667, 0.169], ["Si", 0.3333, 0.1667, 0.169], ["Si", 0.5, 0.5, 0.169], ["Si", 0.6667, 0.8333, 0.169], ["Si", 0.5, 1.0, 0.169], ["Si", 0.6667, 0.3333, 0.169], ["Si", 0.8333, 0.6667, 0.169], ["Si", 0.8333, 0.1667, 0.169], ["C", 0.1667, 0.6667, 0.1796], ["C", 0.3333, 0.0, 0.1796], ["C", 0.1667, 0.1667, 0.1796], ["C", 0.3333, 0.5, 0.1796], ["C", 0.5, 0.8333, 0.1796], ["C", 0.5, 0.3333, 0.1796], ["C", 0.6667, 0.6667, 0.1796], ["C", 0.8333, 0.0, 0.1796], ["C", 0.6667, 0.1667, 0.1796], ["C", 0.8333, 0.5, 0.1796], ["C", 0.0, 0.8333, 0.1796], ["C", 0.0, 0.3333, 0.1796], ["H", 0.1667, 0.6667, 0.1976], ["H", 0.3333, 0.0, 0.1976], ["H", 0.1667, 0.1667, 0.1976], ["H", 0.3333, 0.5, 0.1976], ["H", 0.5, 0.8333, 0.1976], ["H", 0.5, 0.3333, 0.1976], ["H", 0.6667, 0.6667, 0.1976], ["H", 0.8333, 0.0, 0.1976], ["H", 0.6667, 0.1667, 0.1976], ["H", 0.8333, 0.5, 0.1976], ["H", 0.0, 0.8333, 0.1976], ["H", 0.0, 0.3333, 0.1976], ["O", 0.0827, 0.8603, 0.5807], ["Ca", 0.8002, 0.2958, 0.5112], ["Ca", 0.5326, 0.0897, 0.5556], ["Ca", 0.2052, 0.1518, 0.7095], ["O", 0.5303, 0.09, 0.6217], ["O", 0.1836, 0.3918, 0.6275], ["O", 0.2189, 0.7955, 0.6286], ["Ca", 0.7752, 0.833, 0.5147], ["O", 0.6351, 0.6362, 0.5366], ["O", 0.7347, 0.7344, 0.9136], ["Ca", 0.1901, 0.4245, 0.5603], ["Ca", 0.5433, 0.1483, 0.8903], ["Ca", 0.6306, 0.2917, 0.601], ["O", 0.3204, 0.1603, 0.9715], ["O", 0.4292, 0.9063, 0.8921], ["O", 0.2276, 0.2268, 0.7457], ["Mg", 0.7396, 0.8408, 0.6298], ["O", 0.1851, 0.3525, 0.4882], ["O", 0.6498, 0.8335, 0.4868], ["Ca", 0.0617, 0.8566, 0.5136], ["O", 0.6787, 0.8503, 0.9715], ["O", 0.6315, 0.3139, 0.5352], ["O", 0.5408, 0.3265, 0.8645], ["O", 0.8475, 0.0538, 0.6226], ["O", 0.8175, 0.6649, 0.9712], ["Ca", 0.6416, 0.673, 0.9498], ["O", 0.304, 0.6466, 0.5375], ["O", 0.9715, 0.9758, 0.5368], ["O", 0.304, 0.3007, 0.5331], ["O", 0.3321, 0.6621, 0.9729], ["O", 0.8392, 0.1573, 0.4878], ["Ca", 0.1407, 0.2511, 0.6615], ["Ca", 0.1884, 0.2568, 0.9061], ["O", 0.4789, 0.4894, 0.9712], ["O", 0.092, 0.735, 0.9211], ["Ca", 0.3284, 0.2703, 0.8442], ["Mg", 0.2251, 0.2783, 0.7768], ["O", 0.4063, 0.7026, 0.9273], ["Ca", 0.8756, 0.4336, 0.5613], ["O", 0.0845, 0.5358, 0.5851], ["O", 0.1696, 0.2293, 0.8692], ["O", 0.164, 0.0693, 0.6753], ["Mg", 0.6615, 0.0026, 0.499], ["Ca", 0.3037, 0.6198, 0.6109], ["O", 0.1891, 0.8309, 0.4878], ["Ca", 0.5221, 0.7433, 0.5612], ["Ca", 0.2898, 0.302, 0.6043], ["Ca", 0.8666, 0.0263, 0.9493], ["O", 0.7546, 0.2064, 0.5803], ["O", 0.1473, 0.3087, 0.6989], ["Ca", 0.1973, 0.7531, 0.5615], ["O", 0.0744, 0.0448, 0.9279], ["O", 0.7765, 0.2373, 0.878], ["O", 0.0833, 0.2035, 0.5801], ["O", 0.3997, 0.4027, 0.9232], ["O", 0.6506, 0.9882, 0.531], ["O", 0.0189, 0.4895, 0.972], ["Ca", 0.4315, 0.2054, 0.5116], ["Ca", 0.1034, 0.392, 0.8084], ["Ca", 0.7501, 0.3432, 0.8494], ["O", 0.3955, 0.519, 0.5811], ["Ca", 0.2402, 0.6826, 0.902], ["Ca", 0.1401, 0.3645, 0.7353], ["O", 0.3042, 0.9886, 0.5331], ["Ca", 0.9863, 0.6731, 0.6068], ["Ca", 0.5251, 0.4261, 0.5603], ["O", 0.8447, 0.6972, 0.4889], ["O", 0.6476, 0.3224, 0.4877], ["Ca", 0.2981, 0.5001, 0.9467], ["O", 0.961, 0.4737, 0.4873], ["O", 0.8447, 0.1718, 0.9733], ["Ca", 0.1069, 0.5545, 0.5144], ["Ca", 0.0108, 0.3068, 0.8677], ["O", 0.5359, 0.7912, 0.6282], ["Ca", 0.5954, 0.8744, 0.9088], ["Ca", 0.9767, 0.2816, 0.6069], ["Ca", 0.4983, 0.3182, 0.9489], ["O", 0.0045, 0.0074, 0.9741], ["O", 0.5019, 0.0076, 0.9721], ["Ca", 0.1975, 0.092, 0.5569], ["O", 0.7539, 0.8808, 0.5781], ["O", 0.1948, 0.0888, 0.6212], ["Ca", 0.7088, 0.5177, 0.5114], ["O", 0.8925, 0.7915, 0.6277], ["O", 0.7651, 0.5215, 0.5834], ["Ca", 0.8457, 0.3105, 0.9131], ["O", 0.0887, 0.4079, 0.9039], ["Mg", 0.678, 0.1544, 0.9579], ["O", 0.5028, 0.017, 0.4873], ["O", 0.7184, 0.0866, 0.9289], ["Ca", 0.6396, 0.9854, 0.6014], ["O", 0.4241, 0.2084, 0.5802], ["O", 0.9852, 0.3311, 0.5349], ["Ca", 0.3842, 0.521, 0.512], ["Ca", 0.9722, 0.6281, 0.9525], ["Ca", 0.984, 0.986, 0.6018], ["Ca", 0.5851, 0.4779, 0.8994], ["Ca", 0.107, 0.9188, 0.6472], ["O", 0.67, 0.3219, 0.9712], ["Ca", 0.8576, 0.0869, 0.5573], ["O", 0.515, 0.4856, 0.4878], ["O", 0.3263, 0.661, 0.4886], ["Ca", 0.85, 0.7438, 0.5627], ["Ca", 0.3457, 0.8308, 0.9508], ["Ca", 0.3694, 0.8468, 0.5122], ["Mg", 0.1505, 0.0083, 0.9563], ["Ca", 0.9768, 0.844, 0.9085], ["O", 0.1586, 0.8363, 0.9711], ["O", 0.0125, 0.0038, 0.4887], ["O", 0.9626, 0.3883, 0.8362], ["O", 0.644, 0.3349, 0.9178], ["Ca", 0.4402, 0.9073, 0.6443], ["O", 0.2504, 0.2954, 0.8097], ["O", 0.9787, 0.6444, 0.5357], ["Ca", 0.3134, 0.991, 0.6027], ["O", 0.1214, 0.3844, 0.7721], ["O", 0.4253, 0.8808, 0.5778], ["Ca", 0.0589, 0.1882, 0.5127]]}, "definitions": "The barrier for holes is the channel's valence edge less the insulator's, and that for electrons is the insulator's conduction edge less the channel's. By our own rule, the glass's valence edge passes over one filled level for every 20 anions, which in oxides usually puts it 0.2 to 0.7 eV under the highest, and with nitrogen can put it further. Its conduction edge passes over up to as many empty levels that are spread over fewer than ten atoms.", "run_times": ["r²SCAN and HSE06 on the channel's crystal (8 atoms): 8 s on 16 vCPUs (Intel Xeon).", "melt, quench and vibrations of the glass with PET-MAD, 6 runs (114 atoms): 2,491 to 3,576 s each on 4 vCPUs (AMD EPYC).", "r²SCAN relaxation of the glass in the DFT code, 6 runs (114 atoms): 143 to 1,750 s each on 16 vCPUs (AMD EPYC, Intel Xeon).", "levels of the glass in the DFT code, once with HSE06 and twice with dielectric-dependent PBE0, 6 runs (114 atoms): 460 to 734 s each on 16 vCPUs (AMD EPYC, Intel Xeon).", "melt and quench of the insulator on the channel with PET-MAD, 10 runs (286 atoms): 1,322 to 2,205 s each on 16 vCPUs (AMD EPYC).", "r²SCAN relaxation of the stack in the DFT code, 10 runs (382 atoms): 250 to 1,157 s each on 16 vCPUs (AMD EPYC, Intel Xeon)."]}